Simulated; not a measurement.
{"formula": "Ag2SnTe2Se", "space_group": "Cmc2_1", "property": "point defect", "of": {"defect": "Sb on Sn's site"}, "method": {"name": "r²SCAN+rVV10 supercell at one k-point, searched from several starting structures in PBEsol, corrected for its size, and set against HSE06's band edges", "program": "VASP 6.6.1, with our DFT code for the band edges and the permittivity, and pydefect 0.10.1 for the correction"}, "notes": ["Only the nearest neighbours are listed, so longer bonds may be left out.", "The remaining notes are on the crystal's structure and ground state.", "The ground state's two gaps alone don't show whether spin–orbit coupling has inverted the bands.", "r²SCAN+rVV10 puts Cu's and Ag's filled d levels too high, so such a compound's gap is typically 0.6 to 1.1 eV too narrow, and can close."], "caution": "Some of these results are doubtful; see the notes after them.", "values": {"host_band_gap_eV": 0.54, "stable_charges": null, "transition_levels": [{"charges": "0/-1", "above_valence_band_eV": null, "below_conduction_band_eV": null}], "formation_energy_with_fermi_level_at_valence_band_top_eV": {"0": null, "-1": 0.77}, "formation_energy_with_fermi_level_in_mid_gap_eV": null, "growth_for_these_energies": {"favours_the_defect": "most", "chemical_potentials_from_elements_at_0_K_eV": {"Sb": -0.33, "Sn": -0.71}, "in_equilibrium_with": ["the phases into which the crystal would decompose, in its place", "elemental Te", "solid Ag₂Te from the Materials Project", "solid AgSnTe₂ (structure by analogy)", "solid AgSb₆Te₁₀ (structure by analogy)"]}}, "structure": {"cell": {"a": 13.449, "b": 7.629, "c": 7.246}, "sites": [["Ag", "8b", 0.1559, 0.1683, 0], ["Sn", "4a", 0, 0.3402, 0.494], ["Te", "8b", 0.1681, 0.1746, 0.379], ["Se", "4a", 0, 0.3385, 0.8631]], "relaxed_in": "r²SCAN+rVV10", "starting_structure": "a calculated one from the Alexandria database"}, "ground_state": {"method": "r²SCAN+rVV10", "program": "our DFT code", "energy_above_hull_meV_per_atom": 58, "magnetic_order": "none"}, "notes_on_the_results": {"notes": ["Charges from +1 to −1 were calculated, in a supercell of 48 atoms whose images lie 10.5 Å apart. There, at one mean-value k-point, away from Γ, VASP relaxed ten defect structures with PBEsol, and then, with r²SCAN+rVV10, the best at each charge that the defect held. A relaxation stops, often at its first step in the second functional, once it is predicted to gain under 4 meV more in the first or 8 meV in the second, and that gain is counted. One that runs out of steps may have up to 50 meV left. The size correction (after Kumagai and Oba) uses a static permittivity of 12.0 to 14.3 by axis, from our DFT code's perturbation theory with r²SCAN. That functional gives this crystal a direct gap of only 0.20 eV, so the permittivity is a rough one, from a coarse k-mesh that avoids the points of high symmetry.", "Aligned by the mean electrostatic potential, HSE06's valence-band top lies 0.27 eV below r²SCAN+rVV10's, and its conduction-band bottom 0.11 eV above r²SCAN+rVV10's, whose gap is 0.15 eV with the supercell's settings. These values leave out spin–orbit coupling, which narrows the ground state's gap by 0.09 eV. Unless it is said below, a deep level stays put while those edges move, so its depth changes by that edge's shift.", "At a charge of −1, it has 2 Se at 2.73 to 3.03 Å and 2 Te at 2.83 Å, where Sn had 2 Se at 2.63 to 2.67 Å and 2 Te at 2.72 Å, and lies 0.5 Å off the site.", "These energies put the crystal 58 meV per atom above its competing phases of other formulas, so it is taken as level with them, which narrows the chemical potentials' range or fixes them.", "By a count of its electrons it could be a donor, but no run at a positive charge gave a state that is counted. r²SCAN's valence band lies above HSE06's, and may cover a donor level. So any level near that band may be wrong, and a positive charge may be stable. The hole at a charge of 0 may then be deep, so that charge's energy and levels aren't settled. That charge may be the lowest in mid-gap, so the energy there isn't settled.", "These numbers aren't settled, and are only for information. The charges that came out stable are 0 and −1. With the Fermi level at the valence-band top, the formation energy came out at 0.69 eV at a charge of 0. Counted from the valence-band top, the runs put the level (0/−1) at 0.08 eV. In mid-gap the formation energy came out at 0.50 eV.", "No growth is in equilibrium with so unstable a crystal. Its own atoms' chemical potentials are on average 0.06 eV higher than those that are used, and one element's may be many times that, which would shift the formation energies, but not the levels."], "on_the_method": {"known_error": "Twenty donors' levels were 0.15 eV from measured ones on average, but the seven deeper than 0.1 eV were 0.4 off and the worst 1.4; formation energies were 0.5 eV off for Schottky and Frenkel pairs, nearly all in halides, and a like calculation of neutral oxygen vacancies was 0.8 eV off."}}, "run_times": {"this_property": ["Our DFT code, r²SCAN single point, 2 runs (12 atoms): 32 s (36 k-points) and 43 s (5×5×5 k-mesh) on 4 vCPUs (Intel Xeon).", "Our DFT code, r²SCAN single point with band energies, 2 runs (12 atoms, 72 k-points): 37 s (bands at 11 k-points) and 3.5 min (bands at 76 k-points) on 4 vCPUs.", "Our DFT code, HSE06 single point with band energies, 2 runs (12 atoms, 48 k-points): 4.6 min (bands at 2 k-points) and 5.1 min (bands at 4 k-points) on 16 vCPUs (AMD EPYC).", "Our DFT code, HSE06 single point (12 atoms, 48 k-points): 3.4 min on 16 vCPUs (AMD EPYC).", "Our DFT code, r²SCAN single point with band energies (12 atoms, 64 k-points, bands at 4 k-points): 21 s on 4 vCPUs (AMD EPYC).", "Our DFT code, r²SCAN DFPT permittivity and Born charges with their ground state (12 atoms, 3×3×3 k-mesh): 3.4 min on 16 vCPUs (AMD EPYC).", "Our DFT code, r²SCAN DFPT Γ-point phonons with their ground state (12 atoms, 3×3×3 k-mesh): 40 min on 16 vCPUs (AMD EPYC).", "pydefect, finite-size charge corrections, 9 runs: 2 s each on 4 vCPUs (AMD EPYC), summing to 18 s.", "Its runs, timed or not, include those on the perfect crystal, and any on an element, but not those behind its hull of competing phases."]}}